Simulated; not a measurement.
{"series": "A molecule breaks one of a surface atom's bonds (the etchant: HF; the surface: Ge(110), with one H on each top Ge atom; the site: 1; the bond: to *Ge (a back bond); the atom's end groups: F; the atom's bonds to the solid: 3)", "what_changes": "the proton's relay", "about": "These values are gathered from the members' own records, and the series may have further members that aren't given here. A pair of members is compared in the methods that have both. The methods disagree on it if two put it in opposite orders, each by more than any stated margin, and it's otherwise too close to tell if one is within that margin. Signs are counted likewise. A percentage is null where the mean size is within the margin. Agreement between methods doesn't show that they're right.", "quantities": [{"quantity": "the barrier from the lowest earlier minimum on the surface to the saddle, in eV", "methods_and_checks": ["Plane-wave PAW DFT on slabs in VASP 6.6.1, with no zero-point terms. A learned potential proposed the structures, r²SCAN+rVV10 converged them, and any other method is a single point on those. Where 17 saddles from the same search were set against experiments, mostly for small molecules on silicon and metals, r²SCAN+rVV10's energy from the gas was off by 0.38 eV on average (70% of their mean size), and too low in 16. Against seven measured activation energies of eliminations from silanes, halodisilanes and germanes in the gas, r²SCAN+rVV10 with zero-point terms was off by 0.18 eV on average (8%), and missed our mark on the changes between like reactions (0.28 eV off, or about 100% of their mean size). On those molecules ωB97M-V (7%) and CCSD(T) (5%) met our marks. The highest step of one atom's removal didn't predict the measured activation energies of eight whole etches of Si and SiO₂, and missed our mark. Three of those, all by halogens or their atoms, had a stage for which no path to a stable product was found, and the other five were off by 0.8 eV on average (about 80%). These checks, and any counts of repeated searches, are from calculations in our DFT code, another code. The quickest 26 of 28 steps that were searched afresh in both codes had the same sort of outcome, though in one a search found only a part of the path. Their r²SCAN+rVV10 barriers and other energies differed by a mean 0.018 eV (under 2%), and by at most 0.05 eV but for two reaction energies (0.13 and 0.28 eV), whose searches probably found different products. The other 2 weren't compared. RPBE has no dispersion term, so can put a state that dispersion binds, as it does a large adsorbed molecule, far too high. The methods' agreement is therefore also counted without it. A value “on a cluster” is a hybrid's on the slab, corrected to the named method on a cluster that is cut from it, and so isn't independent of that hybrid's."], "members": [{"member": "HF", "note": "On its path the second molecule reacts by itself, and relays no proton, and the first only takes its place afterwards.", "r²SCAN+rVV10": 1.83, "HSE06-D3(BJ)": 2.01, "rev-vdW-DF2": 1.74, "RPBE": 1.89, "ωB97M-V on a cluster": 2.04}, {"member": "H₂O", "note": "Its own record lists a doubt.", "r²SCAN+rVV10": 1.85, "HSE06-D3(BJ)": 1.97, "rev-vdW-DF2": 1.72, "RPBE": 2.11, "ωB97M-V on a cluster": 1.95}, {"member": "NH₃", "note": "Only a later part of the step has a saddle."}, {"member": "none", "r²SCAN+rVV10": 1.77, "HSE06-D3(BJ)": 1.9, "rev-vdW-DF2": 1.63, "RPBE": 1.74, "ωB97M-V on a cluster": 1.95}], "agreement": {"margin": 0.03, "all methods but RPBE and ωB97M-V on a cluster": {"on_each_member's_sign": {"agree": 3, "disagree": 0}, "on_each_pair's_order": {"agree": 2, "disagree": 0, "too_close_to_tell": 1}}, "all methods": {"on_each_member's_sign": {"agree": 3, "disagree": 0}, "on_each_pair's_order": {"agree": 1, "disagree": 1, "too_close_to_tell": 1}}, "HSE06-D3(BJ) against r²SCAN+rVV10": {"on_each_member's_sign": {"agree": 3, "disagree": 0}, "on_each_pair's_order": {"agree": 2, "disagree": 0, "too_close_to_tell": 1}, "mean_difference": 0.143, "mean_absolute_difference_as_percent_of_the_mean_size": 7.9, "mean_absolute_difference_in_changes_between_members_as_percent_of_their_mean_size": 75.0}, "rev-vdW-DF2 against r²SCAN+rVV10": {"on_each_member's_sign": {"agree": 3, "disagree": 0}, "on_each_pair's_order": {"agree": 2, "disagree": 0, "too_close_to_tell": 1}, "mean_difference": -0.12, "mean_absolute_difference_as_percent_of_the_mean_size": 6.6, "mean_absolute_difference_in_changes_between_members_as_percent_of_their_mean_size": 62.5}, "RPBE against r²SCAN+rVV10": {"on_each_member's_sign": {"agree": 3, "disagree": 0}, "on_each_pair's_order": {"agree": 2, "disagree": 0, "too_close_to_tell": 1}, "mean_difference": 0.0967, "mean_absolute_difference_as_percent_of_the_mean_size": 6.4, "mean_absolute_difference_in_changes_between_members_as_percent_of_their_mean_size": 362.5}, "ωB97M-V on a cluster against r²SCAN+rVV10": {"on_each_member's_sign": {"agree": 3, "disagree": 0}, "on_each_pair's_order": {"agree": 1, "disagree": 0, "too_close_to_tell": 2}, "mean_difference": 0.163, "mean_absolute_difference_as_percent_of_the_mean_size": 9.0, "mean_absolute_difference_in_changes_between_members_as_percent_of_their_mean_size": 137.5}}}, {"quantity": "the largest rise on the whole way from the reactants to the products, any desorption included, in eV", "methods_and_checks": ["Plane-wave PAW DFT on slabs in VASP 6.6.1, with no zero-point terms. A learned potential proposed the structures, r²SCAN+rVV10 converged them, and any other method is a single point on those. Where 17 saddles from the same search were set against experiments, mostly for small molecules on silicon and metals, r²SCAN+rVV10's energy from the gas was off by 0.38 eV on average (70% of their mean size), and too low in 16. Against seven measured activation energies of eliminations from silanes, halodisilanes and germanes in the gas, r²SCAN+rVV10 with zero-point terms was off by 0.18 eV on average (8%), and missed our mark on the changes between like reactions (0.28 eV off, or about 100% of their mean size). On those molecules ωB97M-V (7%) and CCSD(T) (5%) met our marks. The highest step of one atom's removal didn't predict the measured activation energies of eight whole etches of Si and SiO₂, and missed our mark. Three of those, all by halogens or their atoms, had a stage for which no path to a stable product was found, and the other five were off by 0.8 eV on average (about 80%). These checks, and any counts of repeated searches, are from calculations in our DFT code, another code. The quickest 26 of 28 steps that were searched afresh in both codes had the same sort of outcome, though in one a search found only a part of the path. Their r²SCAN+rVV10 barriers and other energies differed by a mean 0.018 eV (under 2%), and by at most 0.05 eV but for two reaction energies (0.13 and 0.28 eV), whose searches probably found different products. The other 2 weren't compared. RPBE has no dispersion term, so can put a state that dispersion binds, as it does a large adsorbed molecule, far too high. The methods' agreement is therefore also counted without it. A value “on a cluster” is a hybrid's on the slab, corrected to the named method on a cluster that is cut from it, and so isn't independent of that hybrid's."], "members": [{"member": "HF", "note": "On its path the second molecule reacts by itself, and relays no proton, and the first only takes its place afterwards.", "r²SCAN+rVV10": 1.83, "HSE06-D3(BJ)": 2.01, "rev-vdW-DF2": 1.74, "RPBE": 1.89, "ωB97M-V on a cluster": 2.04}, {"member": "H₂O", "note": "Its own record lists a doubt.", "r²SCAN+rVV10": 1.85, "HSE06-D3(BJ)": 1.97, "rev-vdW-DF2": 1.72, "RPBE": 2.11, "ωB97M-V on a cluster": 1.95}, {"member": "NH₃", "note": "Only a later part of the step has a saddle."}, {"member": "none", "r²SCAN+rVV10": 1.77, "HSE06-D3(BJ)": 1.9, "rev-vdW-DF2": 1.63, "RPBE": 1.74, "ωB97M-V on a cluster": 1.95}], "agreement": {"margin": 0.03, "all methods but RPBE and ωB97M-V on a cluster": {"on_each_member's_sign": {"agree": 3, "disagree": 0}, "on_each_pair's_order": {"agree": 2, "disagree": 0, "too_close_to_tell": 1}}, "all methods": {"on_each_member's_sign": {"agree": 3, "disagree": 0}, "on_each_pair's_order": {"agree": 1, "disagree": 1, "too_close_to_tell": 1}}, "HSE06-D3(BJ) against r²SCAN+rVV10": {"on_each_member's_sign": {"agree": 3, "disagree": 0}, "on_each_pair's_order": {"agree": 2, "disagree": 0, "too_close_to_tell": 1}, "mean_difference": 0.143, "mean_absolute_difference_as_percent_of_the_mean_size": 7.9, "mean_absolute_difference_in_changes_between_members_as_percent_of_their_mean_size": 75.0}, "rev-vdW-DF2 against r²SCAN+rVV10": {"on_each_member's_sign": {"agree": 3, "disagree": 0}, "on_each_pair's_order": {"agree": 2, "disagree": 0, "too_close_to_tell": 1}, "mean_difference": -0.12, "mean_absolute_difference_as_percent_of_the_mean_size": 6.6, "mean_absolute_difference_in_changes_between_members_as_percent_of_their_mean_size": 62.5}, "RPBE against r²SCAN+rVV10": {"on_each_member's_sign": {"agree": 3, "disagree": 0}, "on_each_pair's_order": {"agree": 2, "disagree": 0, "too_close_to_tell": 1}, "mean_difference": 0.0967, "mean_absolute_difference_as_percent_of_the_mean_size": 6.4, "mean_absolute_difference_in_changes_between_members_as_percent_of_their_mean_size": 362.5}, "ωB97M-V on a cluster against r²SCAN+rVV10": {"on_each_member's_sign": {"agree": 3, "disagree": 0}, "on_each_pair's_order": {"agree": 1, "disagree": 0, "too_close_to_tell": 2}, "mean_difference": 0.163, "mean_absolute_difference_as_percent_of_the_mean_size": 9.0, "mean_absolute_difference_in_changes_between_members_as_percent_of_their_mean_size": 137.5}}}, {"quantity": "the saddle's energy from the gas, in eV", "methods_and_checks": ["Plane-wave PAW DFT on slabs in VASP 6.6.1, with no zero-point terms. A learned potential proposed the structures, r²SCAN+rVV10 converged them, and any other method is a single point on those. Where 17 saddles from the same search were set against experiments, mostly for small molecules on silicon and metals, r²SCAN+rVV10's energy from the gas was off by 0.38 eV on average (70% of their mean size), and too low in 16. Against seven measured activation energies of eliminations from silanes, halodisilanes and germanes in the gas, r²SCAN+rVV10 with zero-point terms was off by 0.18 eV on average (8%), and missed our mark on the changes between like reactions (0.28 eV off, or about 100% of their mean size). On those molecules ωB97M-V (7%) and CCSD(T) (5%) met our marks. The highest step of one atom's removal didn't predict the measured activation energies of eight whole etches of Si and SiO₂, and missed our mark. Three of those, all by halogens or their atoms, had a stage for which no path to a stable product was found, and the other five were off by 0.8 eV on average (about 80%). These checks, and any counts of repeated searches, are from calculations in our DFT code, another code. The quickest 26 of 28 steps that were searched afresh in both codes had the same sort of outcome, though in one a search found only a part of the path. Their r²SCAN+rVV10 barriers and other energies differed by a mean 0.018 eV (under 2%), and by at most 0.05 eV but for two reaction energies (0.13 and 0.28 eV), whose searches probably found different products. The other 2 weren't compared. RPBE has no dispersion term, so can put a state that dispersion binds, as it does a large adsorbed molecule, far too high. The methods' agreement is therefore also counted without it. A value “on a cluster” is a hybrid's on the slab, corrected to the named method on a cluster that is cut from it, and so isn't independent of that hybrid's."], "members": [{"member": "HF", "note": "On its path the second molecule reacts by itself, and relays no proton, and the first only takes its place afterwards.", "r²SCAN+rVV10": 0.9, "HSE06-D3(BJ)": 1.15, "rev-vdW-DF2": 0.87, "RPBE": 1.41, "ωB97M-V on a cluster": 1.21}, {"member": "H₂O", "note": "Its own record lists a doubt.", "r²SCAN+rVV10": 0.9, "HSE06-D3(BJ)": 1.08, "rev-vdW-DF2": 0.83, "RPBE": 1.64, "ωB97M-V on a cluster": 1.11}, {"member": "NH₃", "note": "Only a later part of the step has a saddle."}, {"member": "none", "r²SCAN+rVV10": 1.33, "HSE06-D3(BJ)": 1.5, "rev-vdW-DF2": 1.24, "RPBE": 1.56, "ωB97M-V on a cluster": 1.57}], "agreement": {"margin": 0.03, "all methods but RPBE and ωB97M-V on a cluster": {"on_each_member's_sign": {"agree": 3, "disagree": 0}, "on_each_pair's_order": {"agree": 2, "disagree": 0, "too_close_to_tell": 1}}, "all methods": {"on_each_member's_sign": {"agree": 3, "disagree": 0}, "on_each_pair's_order": {"agree": 1, "disagree": 2}}, "HSE06-D3(BJ) against r²SCAN+rVV10": {"on_each_member's_sign": {"agree": 3, "disagree": 0}, "on_each_pair's_order": {"agree": 2, "disagree": 0, "too_close_to_tell": 1}, "mean_difference": 0.2, "mean_absolute_difference_as_percent_of_the_mean_size": 19.2, "mean_absolute_difference_in_changes_between_members_as_percent_of_their_mean_size": 18.6}, "rev-vdW-DF2 against r²SCAN+rVV10": {"on_each_member's_sign": {"agree": 3, "disagree": 0}, "on_each_pair's_order": {"agree": 2, "disagree": 0, "too_close_to_tell": 1}, "mean_difference": -0.0633, "mean_absolute_difference_as_percent_of_the_mean_size": 6.1, "mean_absolute_difference_in_changes_between_members_as_percent_of_their_mean_size": 14.0}, "RPBE against r²SCAN+rVV10": {"on_each_member's_sign": {"agree": 3, "disagree": 0}, "on_each_pair's_order": {"agree": 1, "disagree": 1, "too_close_to_tell": 1}, "mean_difference": 0.493, "mean_absolute_difference_as_percent_of_the_mean_size": 47.3, "mean_absolute_difference_in_changes_between_members_as_percent_of_their_mean_size": 118.6}, "ωB97M-V on a cluster against r²SCAN+rVV10": {"on_each_member's_sign": {"agree": 3, "disagree": 0}, "on_each_pair's_order": {"agree": 2, "disagree": 0, "too_close_to_tell": 1}, "mean_difference": 0.253, "mean_absolute_difference_as_percent_of_the_mean_size": 24.3, "mean_absolute_difference_in_changes_between_members_as_percent_of_their_mean_size": 23.3}}}, {"quantity": "the adsorption energy, in eV", "methods_and_checks": ["Plane-wave PAW DFT on slabs in VASP 6.6.1, with no zero-point terms. A learned potential proposed the structures, r²SCAN+rVV10 converged them, and any other method is a single point on those. Where 17 saddles from the same search were set against experiments, mostly for small molecules on silicon and metals, r²SCAN+rVV10's energy from the gas was off by 0.38 eV on average (70% of their mean size), and too low in 16. Against seven measured activation energies of eliminations from silanes, halodisilanes and germanes in the gas, r²SCAN+rVV10 with zero-point terms was off by 0.18 eV on average (8%), and missed our mark on the changes between like reactions (0.28 eV off, or about 100% of their mean size). On those molecules ωB97M-V (7%) and CCSD(T) (5%) met our marks. The highest step of one atom's removal didn't predict the measured activation energies of eight whole etches of Si and SiO₂, and missed our mark. Three of those, all by halogens or their atoms, had a stage for which no path to a stable product was found, and the other five were off by 0.8 eV on average (about 80%). These checks, and any counts of repeated searches, are from calculations in our DFT code, another code. The quickest 26 of 28 steps that were searched afresh in both codes had the same sort of outcome, though in one a search found only a part of the path. Their r²SCAN+rVV10 barriers and other energies differed by a mean 0.018 eV (under 2%), and by at most 0.05 eV but for two reaction energies (0.13 and 0.28 eV), whose searches probably found different products. The other 2 weren't compared. RPBE has no dispersion term, so can put a state that dispersion binds, as it does a large adsorbed molecule, far too high. The methods' agreement is therefore also counted without it. A value “on a cluster” is a hybrid's on the slab, corrected to the named method on a cluster that is cut from it, and so isn't independent of that hybrid's."], "members": [{"member": "HF", "note": "On its path the second molecule reacts by itself, and relays no proton, and the first only takes its place afterwards.", "r²SCAN+rVV10": -0.93, "HSE06-D3(BJ)": -0.85, "rev-vdW-DF2": -0.87, "RPBE": -0.49, "ωB97M-V on a cluster": -0.83}, {"member": "H₂O", "note": "Its own record lists a doubt.", "r²SCAN+rVV10": -0.95, "HSE06-D3(BJ)": -0.89, "rev-vdW-DF2": -0.89, "RPBE": -0.47, "ωB97M-V on a cluster": -0.84}, {"member": "NH₃", "note": "Its own record lists a doubt. Its path starts with one bond already parted, for which no saddle was located.", "r²SCAN+rVV10": -1.08, "HSE06-D3(BJ)": -1.01, "rev-vdW-DF2": -1.04, "RPBE": -0.6, "ωB97M-V on a cluster": -0.94}, {"member": "none", "r²SCAN+rVV10": -0.43, "HSE06-D3(BJ)": -0.4, "rev-vdW-DF2": -0.39, "RPBE": -0.18, "ωB97M-V on a cluster": -0.38}], "agreement": {"margin": 0.03, "all methods but RPBE and ωB97M-V on a cluster": {"on_each_member's_sign": {"agree": 4, "disagree": 0}, "on_each_pair's_order": {"agree": 5, "disagree": 0, "too_close_to_tell": 1}}, "all methods": {"on_each_member's_sign": {"agree": 4, "disagree": 0}, "on_each_pair's_order": {"agree": 5, "disagree": 0, "too_close_to_tell": 1}}, "HSE06-D3(BJ) against r²SCAN+rVV10": {"on_each_member's_sign": {"agree": 4, "disagree": 0}, "on_each_pair's_order": {"agree": 5, "disagree": 0, "too_close_to_tell": 1}, "mean_difference": 0.06, "mean_absolute_difference_as_percent_of_the_mean_size": 7.1, "mean_absolute_difference_in_changes_between_members_as_percent_of_their_mean_size": 8.1}, "rev-vdW-DF2 against r²SCAN+rVV10": {"on_each_member's_sign": {"agree": 4, "disagree": 0}, "on_each_pair's_order": {"agree": 5, "disagree": 0, "too_close_to_tell": 1}, "mean_difference": 0.05, "mean_absolute_difference_as_percent_of_the_mean_size": 5.9, "mean_absolute_difference_in_changes_between_members_as_percent_of_their_mean_size": 4.1}, "RPBE against r²SCAN+rVV10": {"on_each_member's_sign": {"agree": 4, "disagree": 0}, "on_each_pair's_order": {"agree": 5, "disagree": 0, "too_close_to_tell": 1}, "mean_difference": 0.413, "mean_absolute_difference_as_percent_of_the_mean_size": 48.7, "mean_absolute_difference_in_changes_between_members_as_percent_of_their_mean_size": 37.1}, "ωB97M-V on a cluster against r²SCAN+rVV10": {"on_each_member's_sign": {"agree": 4, "disagree": 0}, "on_each_pair's_order": {"agree": 5, "disagree": 0, "too_close_to_tell": 1}, "mean_difference": 0.1, "mean_absolute_difference_as_percent_of_the_mean_size": 11.8, "mean_absolute_difference_in_changes_between_members_as_percent_of_their_mean_size": 14.2}}}, {"quantity": "the reaction energy, in eV", "methods_and_checks": ["Plane-wave PAW DFT on slabs in VASP 6.6.1, with no zero-point terms. A learned potential proposed the structures, r²SCAN+rVV10 converged them, and any other method is a single point on those. Where 17 saddles from the same search were set against experiments, mostly for small molecules on silicon and metals, r²SCAN+rVV10's energy from the gas was off by 0.38 eV on average (70% of their mean size), and too low in 16. Against seven measured activation energies of eliminations from silanes, halodisilanes and germanes in the gas, r²SCAN+rVV10 with zero-point terms was off by 0.18 eV on average (8%), and missed our mark on the changes between like reactions (0.28 eV off, or about 100% of their mean size). On those molecules ωB97M-V (7%) and CCSD(T) (5%) met our marks. The highest step of one atom's removal didn't predict the measured activation energies of eight whole etches of Si and SiO₂, and missed our mark. Three of those, all by halogens or their atoms, had a stage for which no path to a stable product was found, and the other five were off by 0.8 eV on average (about 80%). These checks, and any counts of repeated searches, are from calculations in our DFT code, another code. The quickest 26 of 28 steps that were searched afresh in both codes had the same sort of outcome, though in one a search found only a part of the path. Their r²SCAN+rVV10 barriers and other energies differed by a mean 0.018 eV (under 2%), and by at most 0.05 eV but for two reaction energies (0.13 and 0.28 eV), whose searches probably found different products. The other 2 weren't compared. RPBE has no dispersion term, so can put a state that dispersion binds, as it does a large adsorbed molecule, far too high. The methods' agreement is therefore also counted without it. A value “on a cluster” is a hybrid's on the slab, corrected to the named method on a cluster that is cut from it, and so isn't independent of that hybrid's. A relay comes back unchanged, so it can't change this energy. Any differences here only show which forms of the surface and the product each case's search found."], "members": [{"member": "HF", "note": "On its path the second molecule reacts by itself, and relays no proton, and the first only takes its place afterwards.", "r²SCAN+rVV10": -0.05, "HSE06-D3(BJ)": 0.12, "rev-vdW-DF2": 0.0, "RPBE": 0.17, "ωB97M-V on a cluster": -0.02}, {"member": "H₂O", "note": "Its own record lists a doubt.", "r²SCAN+rVV10": -0.05, "HSE06-D3(BJ)": 0.13, "rev-vdW-DF2": 0.0, "RPBE": 0.17, "ωB97M-V on a cluster": -0.02}, {"member": "NH₃", "note": "Its own record lists a doubt.", "r²SCAN+rVV10": -0.05, "HSE06-D3(BJ)": 0.13, "rev-vdW-DF2": 0.0, "RPBE": 0.17, "ωB97M-V on a cluster": -0.01}, {"member": "none", "r²SCAN+rVV10": -0.05, "HSE06-D3(BJ)": 0.13, "rev-vdW-DF2": -0.01, "RPBE": 0.15, "ωB97M-V on a cluster": -0.01}], "agreement": {"margin": 0.03, "all methods but RPBE and ωB97M-V on a cluster": {"on_each_member's_sign": {"agree": 0, "disagree": 4}, "on_each_pair's_order": {"agree": 0, "disagree": 0, "too_close_to_tell": 6}}, "all methods": {"on_each_member's_sign": {"agree": 0, "disagree": 4}, "on_each_pair's_order": {"agree": 0, "disagree": 0, "too_close_to_tell": 6}}, "HSE06-D3(BJ) against r²SCAN+rVV10": {"on_each_member's_sign": {"agree": 0, "disagree": 4}, "on_each_pair's_order": {"agree": 0, "disagree": 0, "too_close_to_tell": 6}, "mean_difference": 0.177, "mean_absolute_difference_as_percent_of_the_mean_size": 355.0, "mean_absolute_difference_in_changes_between_members_as_percent_of_their_mean_size": null}, "rev-vdW-DF2 against r²SCAN+rVV10": {"on_each_member's_sign": {"agree": 0, "disagree": 0, "too_close_to_tell": 4}, "on_each_pair's_order": {"agree": 0, "disagree": 0, "too_close_to_tell": 6}, "mean_difference": 0.0475, "mean_absolute_difference_as_percent_of_the_mean_size": 95.0, "mean_absolute_difference_in_changes_between_members_as_percent_of_their_mean_size": null}, "RPBE against r²SCAN+rVV10": {"on_each_member's_sign": {"agree": 0, "disagree": 4}, "on_each_pair's_order": {"agree": 0, "disagree": 0, "too_close_to_tell": 6}, "mean_difference": 0.215, "mean_absolute_difference_as_percent_of_the_mean_size": 430.0, "mean_absolute_difference_in_changes_between_members_as_percent_of_their_mean_size": null}, "ωB97M-V on a cluster against r²SCAN+rVV10": {"on_each_member's_sign": {"agree": 0, "disagree": 0, "too_close_to_tell": 4}, "on_each_pair's_order": {"agree": 0, "disagree": 0, "too_close_to_tell": 6}, "mean_difference": 0.035, "mean_absolute_difference_as_percent_of_the_mean_size": 70.0, "mean_absolute_difference_in_changes_between_members_as_percent_of_their_mean_size": null}}}]}